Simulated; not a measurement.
{"formula": "Ca2RuO4", "space_group": "Pbca", "property": "dielectric response", "method": {"name": "PBEsol+U (U = 3.5 eV on Ru) perturbation theory, at 0 K, in its magnetic order", "program": "dft", "known_error": "In our tests of PBEsol on magnetic insulators, nearly all with a U, the electronic permittivity was typically 17% above the measured one (17 crystals, whose mean errors ran from 5 to 40%), and the static one typically 15% off, mostly too high, and at worst by about 43% (19, many measured at room temperature), but no tested crystal had a moment on a 4d or 5d metal."}, "notes": ["The indices and the reflectance, at normal incidence, hold well below the gap and above the vibrations, and the polarisability is by Clausius and Mossotti's relation. A single permittivity is a mean over directions, and the single index and the reflectance follow from the mean electronic permittivity. The principal indices are listed lowest first, and the birefringence is their spread.", "Tensors have x along a and y in the plane of a and b, and a Born tensor is that of the atom at its site's listed position, with a row for each direction of the field. An element's sites are numbered in the structure's order.", "The listed frequencies are harmonic, at Γ and transverse, with each degenerate set given once. Stability away from Γ wasn't calculated.", "The remaining notes are on the crystal's structure and ground state.", "r²SCAN can choose the wrong magnetic order, or give one to a crystal that really has none."], "caution": "Some of these results are doubtful; see the notes after them.", "values": {"static_permittivity": 14.9, "electronic_permittivity": 6.08, "ionic_permittivity": 8.86, "refractive_index": 2.47, "principal_refractive_indices": [2.315, 2.515, 2.561], "birefringence": 0.246, "reflectance_below_the_gap": 0.179, "electronic_polarisability_Å3_per_formula_unit": 13.2, "static_permittivity_tensor": [[16.0, 0, 0], [0, 15.4, 0], [0, 0, 13.4]], "electronic_permittivity_tensor": [[6.32, 0, 0], [0, 6.56, 0], [0, 0, 5.36]], "born_charges_e": [{"site": "Ca", "mean": 2.5, "tensor": [[2.41, 0.04, -0.1], [0.12, 2.35, 0.03], [0.23, 0.19, 2.72]]}, {"site": "Ru", "mean": 4.39, "tensor": [[4.17, 0.94, -0.02], [-0.94, 4.46, -0.12], [-0.5, -0.27, 4.53]]}, {"site": "O1", "mean": -2.42, "tensor": [[-1.82, 0.03, 0.4], [0.1, -1.69, -0.01], [0.2, 0, -3.74]]}, {"site": "O2", "mean": -2.27, "tensor": [[-2.68, 1.58, -0.07], [1.53, -2.9, 0.08], [-0.06, 0.01, -1.24]]}], "infrared_active_frequencies_cm-1": [76, 135, 156, 172, 185, 185, 207, 211, 224, 242, 248, 251, 269, 281, 286, 306, 307, 318, 325, 350, 366, 373, 381, 397, 477, 478, 482, 516, 540, 540, 543, 549, 659], "permittivity_that_each_adds": [0.03, 0.29, 0.04, 0.11, 0.44, 0.03, 0.49, 0.24, 0.08, 0.3, 0.02, 0.5, 0.66, 0.2, 0.24, 0.01, 0.28, 0.12, 0.82, 0.19, 0.41, 0.41, 0.02, 0.04, 0.11, 0.02, 0.0, 1.29, 0.78, 0.62, 0.02, 0.06, 0.0], "other_optical_frequencies_cm-1": [86, 131, 138, 141, 172, 176, 181, 190, 206, 213, 214, 217, 228, 233, 238, 249, 250, 256, 259, 270, 280, 288, 294, 295, 304, 305, 306, 327, 337, 353, 380, 384, 389, 399, 406, 459, 461, 479, 519, 541, 544, 559, 625, 625, 628, 667, 668, 678], "highest_polar_longitudinal_frequency_cm-1": 709}, "structure": {"cell": {"a": 5.356, "b": 5.728, "c": 11.631}, "sites": [["Ca", "8c", -0.0004, 0.0675, 0.3532], ["Ru", "4a", 0, 0, 0], ["O", "8c", 0.0754, 0.0248, 0.8357], ["O", "8c", 0.1897, 0.1965, 0.5295]], "relaxed_in": "r²SCAN", "starting_structure": "a measured one from the Crystallography Open Database"}, "ground_state": {"method": "r²SCAN", "program": "dft", "energy_above_hull_meV_per_atom": 21, "magnetic_order": "antiferromagnetic"}, "notes_on_the_results": {"notes": ["Perturbation theory here doesn't take r²SCAN with spin, so the crystal was relaxed again in PBEsol+U, with a U of 3.5 eV on Ru. These results are for that crystal, and the structure that is given is the one from which it began. The new cell is 1.3% smaller, and its gap on the k-mesh is 1.32 eV.", "Of the 8.86 that the ions add to the mean permittivity, 1.29 comes from the vibration at 516 cm⁻¹ (kinetic energy 80% O and 17% Ru), 0.82 from that at 325 cm⁻¹ (49% O, 29% Ca and 22% Ru) and 0.78 from that at 540 cm⁻¹ (88% O and 12% Ru). The lowest vibration that adds 0.1 or more is at 135 cm⁻¹ (63% Ca, 24% Ru and 13% O), and adds 0.29. The polar vibrations' mean frequency, weighted by what each adds and taken over inverse squares, is 281 cm⁻¹.", "The lowest optical vibration's kinetic energy is 51% Ru, 25% O and 24% Ca, and the highest one's 92% O.", "With so narrow a gap the electronic permittivity can be far off.", "The structure's symmetry forbids piezoelectricity.", "The remaining notes are on the crystal's structure and ground state.", "Without a U, the gap in r²SCAN of a compound with moments on an open d shell can be several times too narrow.", "The ground state leaves out spin–orbit coupling, which is strong on Ru, and can change or remove the moments, and with them the order and any gap."]}, "run_times": {"this_property": ["PBEsol+U single point, 2 runs (28 atoms, 24 k-points, spin-polarised): 43 to 49 s each on 4 vCPUs (Intel Xeon).", "PBEsol+U single point (28 atoms, 120 k-points, spin-polarised): 28 s on 16 vCPUs (AMD EPYC).", "PBEsol+U search for the lowest filling of the orbitals (28 atoms, 8 k-points, spin-polarised, light settings): 82 s on 4 vCPUs (Intel Xeon).", "PBEsol+U relaxation (28 atoms, 24 k-points, spin-polarised, 7 steps): 50 s on 16 vCPUs (AMD EPYC).", "PBEsol+U single point with band energies, 3 runs (28 atoms, 120 k-points, spin-polarised): from 28 s (bands at 17 k-points) to 41 s (bands at 72 k-points) on 16 vCPUs (AMD EPYC), summing to 1.8 min.", "PBEsol+U DFPT Γ-point phonons, permittivity and Born charges with their ground state (28 atoms, 64 k-points, 64-point k-mesh for the field's response in a reduced basis, spin-polarised): 34 min on 16 vCPUs (AMD EPYC).", "Together these used 10 vCPU-hours."]}}